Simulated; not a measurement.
{"formula": "Ca2Ag3Zn", "space_group": "Fmmm", "property": "optical response and colour of a metal", "method": {"name": "r²SCAN", "program": "dft", "known_error": "In our tests on 21 metals, its reflectance near 633 nm missed the measured one by 4 percentage points in the median, but by 19 to 28 in copper, TiN and AuAl₂, and in an earlier test by 38 in VN."}, "notes": ["The spectrum is that of independent particles, without local fields or spin–orbit coupling. The free electrons' damping isn't calculated, but taken as 0.1 eV. The transitions between bands are smeared by 0.1 eV, and their lifetimes, which would smooth peaks and dips, are left out.", "r²SCAN puts the filled d bands of Ag too high, so any transitions from them begin too low, in a true metal by some tenths of an eV.", "The lowest plasmon is taken as the first energy at which ε₁ rises through zero with an ε₂ under 2, or under 5 if that zero is sharp. The strongest peak of energy loss can lie far higher."], "caution": "The crystal's structure or ground state is in some doubt; see the notes after the results.", "structure": {"cell": {"a": 7.418, "b": 9.254, "c": 16.072}, "sites": [["Ca", "8f", 0.25, 0.25, 0.25], ["Ca", "8g", 0.2477, 0, 0], ["Ag", "8i", 0, 0, 0.1713], ["Ag", "16m", 0, 0.243, 0.4145], ["Zn", "8i", 0, 0, 0.333]], "relaxed_in": "r²SCAN", "starting_structure": "a calculated one from the Alexandria database"}, "values": {"unscreened_plasma_energy_of_free_electrons_eV": 5.63, "least_unscreened_plasma_energy_over_polarisations_eV": 5.13, "polarisation_of_plasmon_and_onset": "along c", "lowest_plasmon_eV": 3.98, "interband_onset_eV": null, "width_of_clear_window_above_plasmon_eV": 0.0, "reflectance_percent": {"450 nm": 76, "550 nm": 73, "633 nm": 69, "650 nm": 67}, "permittivity_at_633_nm": {"ε1": -11, "ε2": 8.8}, "dip_in_reflectance": {"wavelength_nm": 740, "reflectance_percent": 60}, "interband_ε2": {"0.5 eV": 33, "0.75 eV": 11, "1 eV": 13, "1.25 eV": 23, "1.5 eV": 16, "2 eV": 8.3, "3 eV": 3.2, "5 eV": 3.7}, "plasmonic_quality_−ε1/ε2_at_633_nm": 1.2, "colour_CIELAB": {"L*": 88, "a*": -2, "b*": -2, "C*": 3}, "sunlight_absorbed_by_an_opaque_piece_percent": 25, "daylight_through_a_10_nm_film_percent": 34, "width_of_hyperbolic_range_eV": 0.0, "absorption_of_a_small_sphere_in_water_um2_per_um3": {"400 to 700 nm": 25, "700 to 1350 nm": 7.6}, "mean_interband_ε2_from_800_to_2500_nm": 17}, "ground_state": {"method": "r²SCAN", "program": "dft", "energy_above_hull_meV_per_atom": 33, "magnetic_order": "none"}, "notes_on_the_results": {"notes": ["A reflectance is a flat surface's at normal incidence, and the colour is that of its mirror reflection in daylight. They and ε are means over polarisations. The film is free-standing, and the sunlight is AM1.5G. The sphere is far smaller than the wavelength, and a value for a range is a mean over photon energy. The dip is the lowest clear local minimum from 390 to 750 nm, and its place is only rough.", "The crystal is so anisotropic that the film is calculated from the whole tensor of ε, and not from its mean. The film's value is the daylight that passes through flat grains which are much wider than the wavelength, averaged over all their orientations, for unpolarised light that falls face on. A single crystal 10 nm thick would pass 32 to 42%, depending on its orientation. A film whose grains are far smaller than its thickness would pass 34%, by Bruggeman's effective medium. We haven't tested either model of the grains against a measured film, and grains of a size between them can give a value outside both.", "The free electrons' plasma energy is 5.63 eV (5.1 along a, 5.8 along b and 6.0 along c). The plasmon is given for light polarised along c, where the crystal conducts best. With the transitions between bands, the lowest plasmon lies at 3.98 eV, where that polarisation's ε₁ rises through zero and ε₂, with the free electrons' part, is 1.6. By axis, the lowest plasmons are: 1.65 eV along a, 3.98 eV along b and 3.98 eV along c.", "Up to 8 eV, the mean ε₂ of the transitions between bands has local peaks of 24 at 1.3 eV and 3.8 at 5.3 eV. For light polarised along c, the ε₂ of the transitions between bands is already over 1 at 0.3 eV, the lowest energy that is looked at, so no onset is given. It is over 1 at the plasmon, so no clear window, in which it would stay under 1, opens there.", "At 633 nm, by axis, ε is 6.8 + 10i along a, −19 + 7.9i along b and −19 + 8.3i along c. Depending on the polarisation, it reflects 36% along a, 85% along b and 85% along c, a contrast of 49 points.", "Between 0.5 and 5 eV, a small sphere of it in water absorbs with its most prominent peak at 3.37 eV, where its cross-section for each volume is 181 μm² per μm³ and ε is −3.3 + 1.5i for the polarisation that absorbs most. The sphere's plasmon needs ε₁ near −3.5 and a small ε₂.", "From 4.99 eV to 6.36 eV, ε₁ is negative for one polarisation and positive for another, and that is the widest of several such stretches. But to count as hyperbolic it has to be larger in size than ε₂ in both, and no such range is 0.05 eV wide. Within that stretch it comes nearest at 5.84 eV, where ε is 0.87 + 3.1i along a, −0.95 + 3.0i along b and −0.89 + 3.2i along c.", "The remaining notes are on the crystal's structure and ground state.", "The crystal lies 33 meV per atom above another structure of this formula, one from OQMD in space group Cm."]}, "run_times": {"this_property": ["r²SCAN single point with independent-particle optics (12 atoms, 240 k-points, 120-point k-mesh for the optics, 189 bands, k·p interpolation between the k-points): 3.9 min on 4 vCPUs (Intel Xeon)."]}}